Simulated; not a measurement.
{"series": "The Na–Tl system: Hall coefficients", "what_changes": "the structure, and the share of Tl where the formulas differ", "about": "These values are gathered from the members' own records, and the series may have further members that aren't given here. A pair of members is compared in the methods that have both. The methods disagree on it if two put it in opposite orders, each by more than any stated margin, and it's otherwise too close to tell if one is within that margin. Signs are counted likewise. A percentage is null where the mean size is within the margin. Agreement between methods doesn't show that they're right.", "quantities": [{"quantity": "the mean weak-field Hall coefficient at 295 K, for equal mean free paths, in 1e-10 m³/C", "methods_and_checks": ["Plane-wave PAW DFT, on perfect crystals at zero pressure, some of which may really be disordered, or stable only at another pressure or temperature. The main method is r²SCAN. Every method takes the main one's 0 K lattice. The transport is semiclassical, and the scattering isn't calculated: all states are assumed to have equal paths. The mean is a third of the Hall tensor's trace, and is negative for electrons. Our Hall coefficients missed their lab check, which was fixed beforehand for equal paths. In 15 nonmagnetic compounds at room temperature, two of them silicides and none an aluminide, the main method's differed from the measured ones by a median 59%, with one sign wrong, and 5 of 14 elements' signs were wrong too. For equal times the compounds' differed by 57%, with no sign wrong. With the phonons' own scattering they differed by 39%, with no sign wrong, in the 14 that gave a value. Most of the measurements are of films or were read off figures, and three doubtful ones were left out. Other studies of three of our worst misses, which we looked for only afterwards, differ from those used by up to tenfold and lie nearer to ours, so these figures may overstate our errors up to twofold."], "members": [{"member": "Na2Tl (C222_1)", "note": "In r²SCAN, HSE06 and r²SCAN with spin–orbit coupling its Fermi surface is small, so a slight shift of its bands or slight doping could change these values greatly.", "r²SCAN": -78.9, "PBEsol": -35.4, "LAK": -38.2, "HSE06": -83.4, "r²SCAN with spin–orbit coupling": -62.0}, {"member": "NaTl (Cmcm)", "note": "For a field along at least one axis, the Hall coefficient's sign depends on the scattering. In r²SCAN its bands' parts of the mean Hall coefficient for equal paths nearly cancel, so unequal scattering could change even its sign. In r²SCAN its ρλ differs 2.5-fold between directions, so a polycrystal's Hall coefficient can lie far from this mean.", "r²SCAN": -0.718, "PBEsol": -1.11, "LAK": -0.666, "HSE06": -1.18, "r²SCAN with spin–orbit coupling": 1.26}, {"member": "NaTl (Fd-3m)", "note": "Its lattice has imaginary harmonic phonons at 295 K in r²SCAN, PBEsol and RPBE, of up to 1.6i meV. Whether the real crystal keeps this structure wasn't calculated.", "r²SCAN": -8.62, "PBEsol": -6.74, "LAK": -7.81, "HSE06": -7.84, "r²SCAN with spin–orbit coupling": -51.5}, {"member": "NaTl (P6_3/mmc)", "note": "In r²SCAN with spin–orbit coupling its Fermi surface is small, so a slight shift of its bands or slight doping could change these values greatly. In r²SCAN its ρλ differs 6.6-fold between directions, so a polycrystal's Hall coefficient can lie far from this mean.", "r²SCAN": -74.5, "PBEsol": -43.3, "LAK": -69.4, "HSE06": -67.5, "r²SCAN with spin–orbit coupling": 139.0}], "agreement": {"margin": 0.05, "all methods": {"on_each_member's_sign": {"agree": 2, "disagree": 2}, "on_each_pair's_order": {"agree": 3, "disagree": 3}}, "PBEsol against r²SCAN": {"on_each_member's_sign": {"agree": 4, "disagree": 0}, "on_each_pair's_order": {"agree": 5, "disagree": 1}, "mean_difference": 19.0, "mean_absolute_difference_as_percent_of_the_mean_size": 47.3, "mean_absolute_difference_in_changes_between_members_as_percent_of_their_mean_size": 53.6}, "LAK against r²SCAN": {"on_each_member's_sign": {"agree": 4, "disagree": 0}, "on_each_pair's_order": {"agree": 5, "disagree": 1}, "mean_difference": 11.7, "mean_absolute_difference_as_percent_of_the_mean_size": 28.7, "mean_absolute_difference_in_changes_between_members_as_percent_of_their_mean_size": 42.0}, "HSE06 against r²SCAN": {"on_each_member's_sign": {"agree": 4, "disagree": 0}, "on_each_pair's_order": {"agree": 6, "disagree": 0}, "mean_difference": 0.704, "mean_absolute_difference_as_percent_of_the_mean_size": 7.8, "mean_absolute_difference_in_changes_between_members_as_percent_of_their_mean_size": 11.9}, "r²SCAN with spin–orbit coupling against r²SCAN": {"on_each_member's_sign": {"agree": 2, "disagree": 2}, "on_each_pair's_order": {"agree": 4, "disagree": 2}, "mean_difference": 47.4, "mean_absolute_difference_as_percent_of_the_mean_size": 169.1, "mean_absolute_difference_in_changes_between_members_as_percent_of_their_mean_size": 261.0}}}, {"quantity": "the mean weak-field Hall coefficient at 295 K, for equal relaxation times, in 1e-10 m³/C", "methods_and_checks": ["Plane-wave PAW DFT, on perfect crystals at zero pressure, some of which may really be disordered, or stable only at another pressure or temperature. The main method is r²SCAN. Every method takes the main one's 0 K lattice. The transport is semiclassical, and the scattering isn't calculated: all states are assumed to have equal times. The mean is a third of the Hall tensor's trace, and is negative for electrons. Our Hall coefficients missed their lab check, which was fixed beforehand for equal paths. In 15 nonmagnetic compounds at room temperature, two of them silicides and none an aluminide, the main method's differed from the measured ones by a median 59%, with one sign wrong, and 5 of 14 elements' signs were wrong too. For equal times the compounds' differed by 57%, with no sign wrong. With the phonons' own scattering they differed by 39%, with no sign wrong, in the 14 that gave a value. Most of the measurements are of films or were read off figures, and three doubtful ones were left out. Other studies of three of our worst misses, which we looked for only afterwards, differ from those used by up to tenfold and lie nearer to ours, so these figures may overstate our errors up to twofold."], "members": [{"member": "Na2Tl (C222_1)", "note": "In r²SCAN, HSE06 and r²SCAN with spin–orbit coupling its Fermi surface is small, so a slight shift of its bands or slight doping could change these values greatly.", "r²SCAN": -136.0, "PBEsol": -70.9, "LAK": -82.2, "HSE06": -142.0, "r²SCAN with spin–orbit coupling": -104.0}, {"member": "NaTl (Cmcm)", "note": "For a field along at least one axis, the Hall coefficient's sign depends on the scattering. In r²SCAN its bands' parts of the mean Hall coefficient for equal paths nearly cancel, so unequal scattering could change even its sign. In r²SCAN its ρλ differs 2.5-fold between directions, so a polycrystal's Hall coefficient can lie far from this mean.", "r²SCAN": -1.87, "PBEsol": -2.14, "LAK": -2.51, "HSE06": -2.13, "r²SCAN with spin–orbit coupling": -4.24}, {"member": "NaTl (Fd-3m)", "note": "Its lattice has imaginary harmonic phonons at 295 K in r²SCAN, PBEsol and RPBE, of up to 1.6i meV. Whether the real crystal keeps this structure wasn't calculated.", "r²SCAN": -3.21, "PBEsol": -1.74, "LAK": -2.25, "HSE06": -2.77, "r²SCAN with spin–orbit coupling": -13.0}, {"member": "NaTl (P6_3/mmc)", "note": "In r²SCAN with spin–orbit coupling its Fermi surface is small, so a slight shift of its bands or slight doping could change these values greatly. In r²SCAN its ρλ differs 6.6-fold between directions, so a polycrystal's Hall coefficient can lie far from this mean.", "r²SCAN": -62.2, "PBEsol": -38.3, "LAK": -59.2, "HSE06": -58.1, "r²SCAN with spin–orbit coupling": -319.0}], "agreement": {"margin": 0.05, "all methods": {"on_each_member's_sign": {"agree": 4, "disagree": 0}, "on_each_pair's_order": {"agree": 4, "disagree": 2}}, "PBEsol against r²SCAN": {"on_each_member's_sign": {"agree": 4, "disagree": 0}, "on_each_pair's_order": {"agree": 5, "disagree": 1}, "mean_difference": 22.6, "mean_absolute_difference_as_percent_of_the_mean_size": 44.6, "mean_absolute_difference_in_changes_between_members_as_percent_of_their_mean_size": 47.4}, "LAK against r²SCAN": {"on_each_member's_sign": {"agree": 4, "disagree": 0}, "on_each_pair's_order": {"agree": 5, "disagree": 1}, "mean_difference": 14.3, "mean_absolute_difference_as_percent_of_the_mean_size": 28.7, "mean_absolute_difference_in_changes_between_members_as_percent_of_their_mean_size": 35.8}, "HSE06 against r²SCAN": {"on_each_member's_sign": {"agree": 4, "disagree": 0}, "on_each_pair's_order": {"agree": 6, "disagree": 0}, "mean_difference": -0.43, "mean_absolute_difference_as_percent_of_the_mean_size": 5.3, "mean_absolute_difference_in_changes_between_members_as_percent_of_their_mean_size": 6.7}, "r²SCAN with spin–orbit coupling against r²SCAN": {"on_each_member's_sign": {"agree": 4, "disagree": 0}, "on_each_pair's_order": {"agree": 5, "disagree": 1}, "mean_difference": -59.2, "mean_absolute_difference_as_percent_of_the_mean_size": 148.1, "mean_absolute_difference_in_changes_between_members_as_percent_of_their_mean_size": 189.4}}}, {"quantity": "the transverse magnetoresistance at 295 K, in 10 T and for a path of 10 nm, in %", "methods_and_checks": ["Plane-wave PAW DFT, on perfect crystals at zero pressure, some of which may really be disordered, or stable only at another pressure or temperature. The main method is r²SCAN. Every method takes the main one's 0 K lattice. The transport is semiclassical, and the scattering isn't calculated: all states are assumed to have equal paths. It's a mean over three axes at right angles, and has no lab check."], "members": [{"member": "Na2Tl (C222_1)", "note": "In r²SCAN, HSE06 and r²SCAN with spin–orbit coupling its Fermi surface is small, so a slight shift of its bands or slight doping could change these values greatly.", "r²SCAN": 4.9, "PBEsol": 6.2, "LAK": 5.7, "HSE06": 5.3, "r²SCAN with spin–orbit coupling": 4.7}, {"member": "NaTl (Cmcm)", "r²SCAN": 4.5, "PBEsol": 4.5, "LAK": 4.6, "HSE06": 4.6, "r²SCAN with spin–orbit coupling": 3.2}, {"member": "NaTl (Fd-3m)", "note": "Its lattice has imaginary harmonic phonons at 295 K in r²SCAN, PBEsol and RPBE, of up to 1.6i meV. Whether the real crystal keeps this structure wasn't calculated.", "r²SCAN": 3.3, "PBEsol": 3.0, "LAK": 3.2, "HSE06": 3.2, "r²SCAN with spin–orbit coupling": 3.1}, {"member": "NaTl (P6_3/mmc)", "note": "In r²SCAN with spin–orbit coupling its Fermi surface is small, so a slight shift of its bands or slight doping could change these values greatly.", "r²SCAN": 3.3, "PBEsol": 2.8, "LAK": 3.3, "HSE06": 3.5, "r²SCAN with spin–orbit coupling": 6.5}], "agreement": {"margin": 0.01, "all methods": {"on_each_member's_sign": {"agree": 4, "disagree": 0}, "on_each_pair's_order": {"agree": 3, "disagree": 3}}, "PBEsol against r²SCAN": {"on_each_member's_sign": {"agree": 4, "disagree": 0}, "on_each_pair's_order": {"agree": 5, "disagree": 0, "too_close_to_tell": 1}, "mean_difference": 0.125, "mean_absolute_difference_as_percent_of_the_mean_size": 13.1, "mean_absolute_difference_in_changes_between_members_as_percent_of_their_mean_size": 95.0}, "LAK against r²SCAN": {"on_each_member's_sign": {"agree": 4, "disagree": 0}, "on_each_pair's_order": {"agree": 5, "disagree": 0, "too_close_to_tell": 1}, "mean_difference": 0.2, "mean_absolute_difference_as_percent_of_the_mean_size": 6.2, "mean_absolute_difference_in_changes_between_members_as_percent_of_their_mean_size": 46.7}, "HSE06 against r²SCAN": {"on_each_member's_sign": {"agree": 4, "disagree": 0}, "on_each_pair's_order": {"agree": 5, "disagree": 0, "too_close_to_tell": 1}, "mean_difference": 0.15, "mean_absolute_difference_as_percent_of_the_mean_size": 5.0, "mean_absolute_difference_in_changes_between_members_as_percent_of_their_mean_size": 26.7}, "r²SCAN with spin–orbit coupling against r²SCAN": {"on_each_member's_sign": {"agree": 4, "disagree": 0}, "on_each_pair's_order": {"agree": 3, "disagree": 2, "too_close_to_tell": 1}, "mean_difference": 0.375, "mean_absolute_difference_as_percent_of_the_mean_size": 30.6, "mean_absolute_difference_in_changes_between_members_as_percent_of_their_mean_size": 225.0}}}]}